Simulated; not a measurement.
{"formula": "NiNb3Se6", "space_group": "P6_322", "property": "surface energy and work function", "of": {"face": "(0 0 0 1)", "termination": "half a plane of Ni, with 3 Se at 1.49 Å beneath it as cut"}, "method": {"name": "r²SCAN on a slab", "program": "dft", "known_error": "In our r²SCAN tests on four faces of Fe and Ni, work functions were 0.25 to 1.0 eV too low, and Fe's mean surface energy matched measurement; other magnets' are untested."}, "notes": ["Those differ slightly, which adds to the error of any difference between the runs, and can by itself fail a check.", "The slab was started in the crystal's magnetic order, and no other was tried at the face.", "The surface stress is rough: in our test on one face of a metal, it went from 0.8 to 1.9 N/m with the mesh and the thickness.", "The moments are sizes, for each element's outermost atoms, however deep those lie. Each is within a sphere whose radius is about 0.4 of its atom's shortest bond, so a change in that bond at the face changes the value by that alone.", "The cut leaves half of one plane on each side, and a face that ends in a whole plane can have very different values.", "The cut breaks 9.5 Ni–Se (2.52 Å) and 3.2 Ni–Nb (3.15 Å) bonds per nm², for the two new faces together.", "The slab is bare and stoichiometric. A learned potential (PET-OMat) chose its cut and starting positions, from which r²SCAN relaxed it. A reconstruction may have been missed, and no other thickness was tried.", "The remaining notes are on the crystal's structure and ground state.", "Without a U, r²SCAN can turn an insulating sulfide or selenide with moments into a metal, as r²SCAN did GaV₄S₈ in our tests, though most such metals had no gap in HSE06 either.", "r²SCAN can give a metal moments that are too large, or that the real one lacks, and can choose the wrong order."], "structure": {"cell": {"a": 6.048, "c": 12.575}, "sites": [["Ni", "2c", "1/3", "2/3", 0.25], ["Nb", "2a", 0, 0, 0], ["Nb", "4f", "1/3", "2/3", 0.5007], ["Se", "12i", 0.0023, 0.3332, 0.8682]], "relaxed_in": "r²SCAN", "starting_structure": "a calculated one from the Materials Project", "slab": {"atoms": 40, "thickness_A": 12.6, "surface_cell": {"a": 6.05, "b": 10.48, "gamma": 90.0}}}, "values": {"surface_energy_J_per_m2": 0.43, "work_function_eV": 4.8, "tensile_surface_stress_averaged_over_directions_N_per_m": -0.1, "outer_atoms_move_out_from_slab_middle_A": {"Ni": -0.54}, "moment_within_spheres_of_topmost_atoms_μB": {"Ni": 0.82}, "their_moment_within_spheres_in_the_crystal_μB": {"Ni": 1.14}}, "ground_state": {"method": "r²SCAN", "program": "dft", "energy_above_hull_meV_per_atom": 6, "magnetic_order": "antiferromagnetic"}, "notes_on_the_results": {"notes": ["Another cut of this face gives 0.47 J/m², as the mean of its two sides."]}, "run_times": {"this_property": ["The learned potential PET-OMat, first guess at the structure, which DFT may not use (20 atoms): 11 s on 4 vCPUs (AMD EPYC).", "The learned potential PET-OMat, screening and relaxations of candidate slabs, 3 runs (at most 96 atoms): from 61 s (1 face) to 3.3 min (9 faces) on 16 vCPUs, summing to 5.4 min.", "r²SCAN relaxation in a fixed cell (20 atoms, 36 k-points, spin-polarised, cell with vacuum, 4 steps): 3.0 min on 4 vCPUs (Intel Xeon 6975P-C).", "r²SCAN relaxation in a fixed cell (40 atoms, 24 k-points, spin-polarised, cell with vacuum, 6 steps): 6.7 min on 16 vCPUs (AMD EPYC).", "r²SCAN single point (20 atoms, 81 k-points, spin-polarised, cell with vacuum): 6.1 min on 4 vCPUs (Intel Xeon Platinum 8488C).", "r²SCAN single point (40 atoms, 54 k-points, spin-polarised, cell with vacuum): 6.2 min on 16 vCPUs (AMD EPYC).", "r²SCAN single point (40 atoms, 324 k-points, spin-polarised): 4.7 min on 32 vCPUs (AMD EPYC).", "r²SCAN single point (20 atoms, 486 k-points, spin-polarised): 21 min on 4 vCPUs (Intel Xeon 6975P-C).", "r²SCAN relaxation in a fixed cell, 3 runs (18 k-points, spin-polarised, cell with vacuum): from 4.7 min (60 atoms, 7 steps) to 9.6 min (60 atoms, 12 steps) on 16 vCPUs (AMD EPYC), summing to 20 min.", "r²SCAN single point, 5 runs (spin-polarised): from 3.4 min (40 atoms, 45 k-points, cell with vacuum) to 11 min (60 atoms, 36 k-points, cell with vacuum) on 16 vCPUs, summing to 29 min.", "Together these used 22 vCPU-hours.", "These runs were for 5 cuts of its faces together."]}}